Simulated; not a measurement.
{"formula": "Pd12Bi3Sb", "space_group": "P4/mmm", "property": "orbital make-up of the electronic states", "method": {"name": "r²SCAN, with Löwdin's projections of the states", "program": "our DFT code", "known_error": "In our tests on 61 crystals, our DFT code and VASP agreed within 0.05 eV on a centre and 1 point on a share nine times in ten, but another choice of orbitals often changes a share by 10 to 60% of itself, and typically moves a centre by 0.1 eV, or by 0.3 for an early metal's d and 0.7 for a metal's p."}, "notes": ["Our DFT code projects the states on free atoms' orbitals, made orthogonal by Löwdin's method, and our own script averages over energy, so counts and shares are approximate.", "A shell's centre is the mean energy of the middle 80% of its filled states, over all its element's atoms, and its marks are the means around their 10% and 90% points. Its count includes its share of the bonds, so a formally empty shell has one too.", "Energies are from the Fermi level, and states are counted down to −12 eV, or −17 for Bi 6s, Bi 6p, Sb 5s and Sb 5p. A shell may have gaps between its marks, so its centre is a mean and needn't be a level. Weight in a distant band can pull a mark far out, and the centre too.", "Densities of states are of both spins, and are converged to about 5%, except beside narrow peaks and in dips. Those at the Fermi level are averaged over about 0.1 eV, so beside a steep edge they take in its tail.", "The rest of the states lies in shells that aren't named, such as most elements' outer s, or in no orbital, as between the atoms. Most metals' empty p shells aren't projected on, so their neighbours' counts and shares take in part of that weight.", "These states are calculated without spin–orbit coupling, which would split Bi 6p and Sb 5p."], "structure": {"cell": {"a": 4.084, "c": 16.333}, "sites": [["Pd", "1a", 0, 0, 0], ["Pd", "1b", 0, 0, 0.5], ["Pd", "2g", 0, 0, 0.2535], ["Pd", "4i", 0, 0.5, 0.1263], ["Pd", "4i", 0, 0.5, 0.3811], ["Bi", "1c", 0.5, 0.5, 0], ["Bi", "2h", 0.5, 0.5, 0.2528], ["Sb", "1d", 0.5, 0.5, 0.5]], "relaxed_in": "r²SCAN", "starting_structure": "a calculated one from the Alexandria database"}, "values": {"filled_shells": {"Pd 4d": {"electrons_per_atom": 9.3, "centre_eV": -2.97, "lower_mark_eV": -4.9, "upper_mark_eV": -1.3}, "Bi 6s": {"electrons_per_atom": 1.7, "centre_eV": -11.53, "lower_mark_eV": -12.7, "upper_mark_eV": -3.1}, "Bi 6p": {"electrons_per_atom": 3.0, "centre_eV": -4.67, "lower_mark_eV": -6.3, "upper_mark_eV": -1.1}, "Sb 5s": {"electrons_per_atom": 1.6, "centre_eV": -10.17, "lower_mark_eV": -11.5, "upper_mark_eV": -2.1}, "Sb 5p": {"electrons_per_atom": 3.1, "centre_eV": -5.02, "lower_mark_eV": -6.5, "upper_mark_eV": -1.3}}, "states_at_the_fermi_level_per_eV_per_atom": 0.92, "mean_states_per_eV_per_atom_in_ranges_from_the_fermi_level": {"−1.5 to 0 eV": 0.61, "−0.3 to 0 eV": 0.54, "0 to 0.3 eV": 0.87, "0 to 1.5 eV": 0.46}, "shares_at_the_fermi_level_percent": {"Pd 4d": 58, "Bi 6p": 23, "Sb 5p": 7, "Bi 6s": 1, "the rest": 10}, "states_at_the_fermi_level_per_eV_per_atom_of_its_element": {"Pd 4d": 0.72, "Bi 6s": 0.06, "Bi 6p": 1.13, "Sb 5s": 0.05, "Sb 5p": 1.03}}, "ground_state": {"method": "r²SCAN", "program": "our DFT code", "energy_above_hull_meV_per_atom": 42, "magnetic_order": "none"}, "notes_on_the_results": {"notes": ["Within 1.5 eV of the Fermi level the density of states, per eV and atom and averaged over about 0.1 eV, is highest (1.37) at the lower end of that range. Within 1.5 eV of the Fermi level it is lowest (0.19) at −0.50 eV."]}, "run_times": {"this_property": ["Our DFT code, r²SCAN single point with density of states (16 atoms, 243 k-points, 1,024-point k-mesh for the density of states): 20 s on 16 vCPUs (AMD EPYC)."]}}